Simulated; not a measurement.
{"formula": "Ta2AlC", "space_group": "P6_3/mmc", "property": "the elastic constants, and the bulk, shear and Young's moduli", "method": {"name": "small strains, starting from the crystal as relaxed in revPBE+D3", "program": "our DFT code", "run_in": "revPBE+D3", "as_run": ["Our DFT code strained the relaxed crystal, in revPBE+D3."], "in_general": "The cell is strained slightly along each independent direction, its atoms are relaxed, and the elastic constants are read from the stresses, in the ground state's own method and magnetic order. The moduli are Hill's means for a dense polycrystal at 0 K. They say how a perfect crystal gives at first, and nothing of when it yields or breaks. Our DFT code, VASP or ABINIT gives the forces and stresses, and our own scripts fit the constants to them. Outside our DFT code they also relax the atoms, and they correct VASP's stress for its cutoff."}, "notes": ["Our DFT code strained the relaxed crystal, in revPBE+D3."], "values": {"bulk_modulus_in_GPa": 214, "shear_modulus_in_GPa": 137, "Young's_modulus_in_GPa": 339}, "structure": {"cell": {"a": 3.052, "c": 13.786}, "sites": [["Ta", "4f", "1/3", "2/3", 0.5914], ["Al", "2c", "1/3", "2/3", 0.25], ["C", "2a", 0, 0, 0]], "relaxed_in": "revPBE+D3", "starting_structure": "a calculated one from the Materials Project"}, "notes_on_the_results": {"notes": ["Elastic constants in GPa (atoms relaxed under strains of about 2%, x along a and y in the plane of a and b): C₁₁ = 371, C₁₂ = 132, C₁₃ = 140, C₃₃ = 363, C₄₄ = 174.", "A polycrystal, by Hill's mean: bulk modulus 214 GPa, shear modulus 137 GPa, Young's modulus 339 GPa, Poisson's ratio 0.24."]}, "run_times": {"this_calculation": ["Our DFT code, revPBE+D3 relaxation in a fixed cell for the elastic constants, 4 runs (8 atoms, 2,420 k-points): from 6 s (3 steps) to 53 s (4 steps) on 16 vCPUs, summing to 92 s."]}}